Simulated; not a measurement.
{"formula": "CuInZrSe3", "space_group": "Cmcm", "property": "orbital make-up of the electronic states", "method": {"name": "r²SCAN, with Löwdin's projections of the states", "program": "our DFT code", "known_error": "In our tests on 61 crystals, our DFT code and VASP agreed within 0.05 eV on a centre and 1 point on a share nine times in ten, but another choice of orbitals often changes a share by 10 to 60% of itself, and typically moves a centre by 0.1 eV, or by 0.3 for an early metal's d and 0.7 for a metal's p."}, "notes": ["Our DFT code projects the states on free atoms' orbitals, made orthogonal by Löwdin's method, and our own script averages over energy, so counts and shares are approximate.", "A shell's centre is the mean energy of the middle 80% of its filled states, over all its element's atoms, and its marks are the means around their 10% and 90% points. Its count includes its share of the bonds, so a formally empty shell has one too.", "Energies are from the valence-band top, and states are counted down to −12 eV, or −17 for In 5s, In 5p, Zr 4d and Se 4p. A shell may have gaps between its marks, so its centre is a mean and needn't be a level. Weight in a distant band can pull a mark far out, and the centre too.", "The shares of the highest filled and the lowest empty state are means over any states that are degenerate with them. Those within 0.3 eV can differ, since a flatter band nearby can outweigh that state.", "The rest of the states lies in shells that aren't named, such as most elements' outer s, or in no orbital, as between the atoms. Most metals' empty p shells aren't projected on, so their neighbours' counts and shares take in part of that weight.", "These states are calculated without spin–orbit coupling, which would split In 5p and Se 4p.", "The remaining notes are on the crystal's structure and ground state.", "r²SCAN puts Cu's and Ag's filled d levels too high, so such a compound's gap is typically 0.6 to 1.1 eV too narrow, and can close."], "structure": {"cell": {"a": 3.845, "b": 14.425, "c": 10.137}, "sites": [["Cu", "4c", 0, 0.4647, 0.25], ["In", "4c", 0, 0.749, 0.25], ["Zr", "4a", 0, 0, 0], ["Se", "4c", 0, 0.0691, 0.25], ["Se", "8f", 0, 0.3716, 0.0532]], "relaxed_in": "r²SCAN", "starting_structure": "a calculated one from the Alexandria database"}, "values": {"filled_shells": {"Cu 3d": {"electrons_per_atom": 9.7, "centre_eV": -2.66, "lower_mark_eV": -4.0, "upper_mark_eV": -1.3}, "In 5s": {"electrons_per_atom": 1.8, "centre_eV": -3.53, "lower_mark_eV": -6.1, "upper_mark_eV": -0.9}, "In 5p": {"electrons_per_atom": 1.0, "centre_eV": null, "lower_mark_eV": null, "upper_mark_eV": -1.7}, "Zr 4d": {"electrons_per_atom": 2.8, "centre_eV": null, "lower_mark_eV": null, "upper_mark_eV": -1.3}, "Se 4p": {"electrons_per_atom": 4.6, "centre_eV": -3.39, "lower_mark_eV": -5.4, "upper_mark_eV": -1.1}}, "shares_within_0.3_eV_of_the_valence_band_top_percent": {"Se 4p": 56, "Cu 3d": 17, "In 5s": 16, "Zr 4d": 8, "In 5p": 1, "the rest": 3}, "shares_within_0.3_eV_of_the_conduction_band_bottom_percent": {"Zr 4d": 75, "Se 4p": 13, "In 5p": 3, "Cu 3d": 2, "In 5s": 1, "the rest": 6}, "shares_of_the_highest_filled_state_percent": {"Se 4p": 51, "In 5s": 31, "Cu 3d": 15, "the rest": 3}, "shares_of_the_lowest_empty_state_percent": {"Zr 4d": 84, "Se 4p": 7, "In 5p": 5, "Cu 3d": 1, "the rest": 4}}, "ground_state": {"method": "r²SCAN", "program": "our DFT code", "energy_above_hull_meV_per_atom": 51, "magnetic_order": "none"}, "repeats": [{"of": "the analysis of the shells", "report": ["Where the record gives no value, any figure that this repeat has for it isn't a value either.", "Our own script projected VASP's r²SCAN states of our DFT code's structure on free atoms' orbitals, made orthogonal by Löwdin's method, so counts and shares are approximate.", "Filled states per atom, of the shells that this analysis covers, with their centre, and in brackets their mean energies around the 10% and the 90% mark: Cu 3d, 9.7 electrons at −2.67 eV (−4.02 to −1.27); In 5s, 1.8 electrons at −3.51 eV (−6.10 to −0.94); In 5p, 1.0 electrons at −5.53 eV (−13.58 to −1.67); Zr 4d, 2.8 electrons at −3.46 eV (−9.28 to −1.26); Se 4p, 4.6 electrons at −3.39 eV (−5.42 to −1.12).", "Energies are from the valence-band top, and states are counted down to −12 eV, or −17 for In 5s, In 5p, Zr 4d and Se 4p. A shell may have gaps between its marks, and a little weight in a distant band can pull either one far out."]}, {"of": "the analysis of the band edges", "report": ["Where the record gives no value, any figure that this repeat has for it isn't a value either.", "Our own script projected VASP's r²SCAN states of our DFT code's structure on free atoms' orbitals, made orthogonal by Löwdin's method, so counts and shares are approximate.", "States within 0.3 eV of the valence-band top: 56% Se 4p, 17% Cu 3d, 16% In 5s, 8% Zr 4d, 1% In 5p and 3% in other orbitals. The highest filled state itself is 51% Se 4p, 31% In 5s, 15% Cu 3d and 3% in other orbitals.", "States within 0.3 eV of the conduction-band bottom: 75% Zr 4d, 13% Se 4p, 3% In 5p, 2% Cu 3d, 1% In 5s and 6% in other orbitals. The lowest empty state itself is 84% Zr 4d, 7% Se 4p, 5% In 5p, 1% Cu 3d and 3% in other orbitals.", "The analysis covers only Cu 3d, In 5s, In 5p, Zr 4d and Se 4p, so any other shell, such as the s of Cu and Zr, counts among the other orbitals, however large its part."]}], "notes_on_the_results": {"notes": ["Part of In 5p lies far down, among the s bands, which pull its lower mark down to −13.6 eV, and can pull its centre too, which comes out at −5.59 eV, so neither is given as a value.", "Part of Zr 4d lies far down, among the s bands, which pull its lower mark down to −9.3 eV, and can pull its centre too, which comes out at −3.46 eV, so neither is given as a value."]}, "run_times": {"this_property": ["Our DFT code, r²SCAN single point with density of states (12 atoms, 192 k-points, 1,350-point k-mesh for the density of states): 44 s on 16 vCPUs (AMD EPYC)."]}}